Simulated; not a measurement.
{"material": "amorphous Sc₀.₅Tb₀.₅O₁.₀₉N₀.₂₇ on InP", "family": "amorphous insulators on silicon, germanium and other cubic channels", "design": {"channel": "InP", "host": "Tb", "guest": "Sc", "share": 0.5, "nitrogen": 0.2}, "what": "one cell of amorphous Sc₀.₅Tb₀.₅O₁.₀₉N₀.₂₇", "formula": "Sc22Tb22N12O48", "method": "Quenched from the melt with the learned potential PET-MAD, which also gave the vibrations, and relaxed with its cell in r²SCAN (our DFT code). The gap with vibrations is from one snapshot, so its difference from the gap at rest is noisy. A gap is at Γ. It passes over one filled level for every 20 anions, and up to as many empty ones that are spread over fewer than ten atoms. The optical permittivity is from r²SCAN in VASP.", "check_against_measurements": {"summary": "This method failed its check, against internal photoemission from one group on 12 channels and photoemission from seven groups on silicon. Between channels, a change in the insulator's conduction edge over the channel's valence edge was 0.68 eV off (root mean square), where 0.5 was allowed and predicting no change gives 0.70. A change of insulator was 0.69 eV off for electrons, against 0.64, and 0.87 for holes, against 0.92. Without silica, both were about twice as far off as predicting no change. Against internal photoemission, the conduction edges of insulators other than silica lay 0.5 eV too low on silicon, on average, and 0.5 eV too high on germanium. Barriers for holes were 0.7 eV too high on average, and Al₂O₃'s and HfO₂'s on silicon 0.9 to 2.3 eV too high. Nine of the alloy channels weren't compared, SiGe among them. The channel's gap, which the barrier for electrons subtracts, is unchecked, as are the density, the permittivity and the bonds.", "properties": {}}, "known_limit": "Where our DFT code holds a lanthanide's 4f shell in the core, it uses pslibrary's PAW files with an added f projector. That projector was set by agreement with VASP, so a repeat in VASP isn't wholly independent.", "caveats": ["The learned potential treated Tb as Y. DFT has Tb with its 4f shell in the core, so the edges leave out any 4f levels.", "By our own rule, a cell is partly crystallised if its cations' strongest Bragg peak is over half a perfect crystal's. Glassy ones have 0.15 to 0.4 of it, and some lie between.", "The hybrid's gaps of these glasses can miss those of real films by about 2 eV either way. Silica's is 9.9 eV against a measured 8.9 (Afanas'ev and Stesmans, 2000)."], "quench_ps": 13.8, "partly_crystallised": false, "density_g_cm3": 6.005, "optical_permittivity_zz": 4.586, "gap_ev": {"r2scan": 2.896, "hse06": 3.653, "dielectric_dependent_pbe0": 4.138, "dielectric_dependent_pbe0_with_vibrations": 3.994}, "cations": {"Sc": {"anions_around": 5.409, "median_bond_angstrom": 2.104}, "Tb": {"anions_around": 6.0, "median_bond_angstrom": 2.309}}, "largest_force_left_ev_angstrom": 0.028, "structure_from_learned_potential": {"lattice_angstrom": [[11.429, 0.0, 0.0], [0.0, 11.429, 0.0], [0.0, 0.0, 11.429]], "sites_fractional": [["Sc", 0.527, 0.3326, 0.8855], ["Sc", 0.9835, 0.2158, 0.9693], ["O", 0.7805, 0.7154, 0.5715], ["Tb", 0.7662, 0.7392, 0.2068], ["O", 0.9544, 0.3348, 0.83], ["O", 0.2835, 0.8357, 0.6547], ["N", 0.8208, 0.6588, 0.8084], ["Tb", 0.2679, 0.0674, 0.272], ["O", 0.6395, 0.0373, 0.5478], ["Tb", 0.2263, 0.4168, 0.3608], ["Sc", 0.9245, 0.6595, 0.462], ["O", 0.365, 0.137, 0.5753], ["Tb", 0.2137, 0.6864, 0.2672], ["Tb", 0.1526, 0.9345, 0.7695], ["Sc", 0.9083, 0.0692, 0.6506], ["Sc", 0.7802, 0.2989, 0.7743], ["O", 0.1667, 0.7728, 0.0644], ["O", 0.6204, 0.1378, 0.1457], ["O", 0.1257, 0.3106, 0.5918], ["N", 0.2917, 0.6049, 0.448], ["O", 0.0408, 0.3537, 0.3618], ["Sc", 0.0701, 0.4416, 0.0479], ["Tb", 0.515, 0.049, 0.0136], ["O", 0.7946, 0.1877, 0.2981], ["Tb", 0.7164, 0.8655, 0.4692], ["O", 0.1299, 0.1081, 0.4022], ["N", 0.1344, 0.1028, 0.1339], ["Tb", 0.9518, 0.3808, 0.5308], ["Tb", 0.3197, 0.3502, 0.0874], ["O", 0.4785, 0.6777, 0.694], ["O", 0.6683, 0.9068, 0.2621], ["O", 0.6984, 0.3291, 0.9304], ["O", 0.0696, 0.0215, 0.6146], ["O", 0.0325, 0.0297, 0.9137], ["Sc", 0.8386, 0.9876, 0.918], ["O", 0.8469, 0.2268, 0.5869], ["Sc", 0.404, 0.5616, 0.8194], ["Tb", 0.5181, 0.2201, 0.2919], ["O", 0.0224, 0.7828, 0.5454], ["O", 0.5578, 0.4634, 0.7652], ["N", 0.1597, 0.3089, 0.9662], ["N", 0.3674, 0.7033, 0.9154], ["Tb", 0.5161, 0.3508, 0.6101], ["Sc", 0.4677, 0.9903, 0.5291], ["O", 0.9359, 0.9994, 0.252], ["O", 0.6215, 0.6391, 0.2792], ["O", 0.8864, 0.5999, 0.1481], ["Sc", 0.4074, 0.8294, 0.777], ["Tb", 0.5271, 0.5981, 0.1084], ["O", 0.4445, 0.4626, 0.9826], ["O", 0.6114, 0.2877, 0.4495], ["O", 0.8476, 0.496, 0.3984], ["Tb", 0.0475, 0.9252, 0.1129], ["Sc", 0.4488, 0.6672, 0.5101], ["O", 0.1621, 0.8795, 0.2869], ["Sc", 0.8506, 0.677, 0.9807], ["Tb", 0.229, 0.1145, 0.9653], ["O", 0.6035, 0.3918, 0.206], ["N", 0.3364, 0.2736, 0.271], ["O", 0.052, 0.6158, 0.3475], ["Sc", 0.7729, 0.039, 0.1984], ["O", 0.561, 0.524, 0.5238], ["N", 0.4158, 0.1995, 0.9506], ["Sc", 0.1866, 0.1506, 0.5663], ["O", 0.8459, 0.1145, 0.0505], ["O", 0.4921, 0.984, 0.7181], ["O", 0.823, 0.9296, 0.7288], ["O", 0.8681, 0.8512, 0.0417], ["O", 0.3778, 0.3275, 0.7409], ["Sc", 0.7437, 0.16, 0.466], ["Tb", 0.6755, 0.5973, 0.6908], ["Sc", 0.9662, 0.4916, 0.2604], ["Tb", 0.1914, 0.3454, 0.7738], ["O", 0.0195, 0.5769, 0.9486], ["N", 0.3203, 0.9501, 0.8942], ["O", 0.5957, 0.2172, 0.7348], ["Tb", 0.9531, 0.5251, 0.7764], ["N", 0.9429, 0.3339, 0.1181], ["O", 0.2243, 0.5442, 0.7754], ["O", 0.6604, 0.9865, 0.9061], ["O", 0.6795, 0.6741, 0.04], ["O", 0.4001, 0.9668, 0.143], ["Sc", 0.1648, 0.6731, 0.9078], ["Sc", 0.6573, 0.0442, 0.7392], ["Sc", 0.4924, 0.8728, 0.2827], ["Tb", 0.0222, 0.9311, 0.4187], ["N", 0.0708, 0.7568, 0.7843], ["O", 0.8642, 0.7914, 0.3625], ["O", 0.215, 0.1443, 0.7606], ["O", 0.4514, 0.0413, 0.3571], ["N", 0.1912, 0.487, 0.1784], ["O", 0.8236, 0.1313, 0.8009], ["Sc", 0.392, 0.137, 0.7569], ["Sc", 0.9058, 0.7778, 0.7015], ["N", 0.5131, 0.8288, 0.457], ["O", 0.4039, 0.7343, 0.1874], ["Sc", 0.3313, 0.8283, 0.0399], ["Tb", 0.1728, 0.6732, 0.609], ["Tb", 0.0033, 0.192, 0.256], ["Tb", 0.6604, 0.478, 0.3684], ["O", 0.8548, 0.013, 0.4898], ["Tb", 0.7455, 0.2945, 0.1086], ["O", 0.0127, 0.5514, 0.5965], ["O", 0.7993, 0.4438, 0.6715]]}, "structure_after_r2scan": {"lattice_angstrom": [[11.345, -0.078, -0.129], [-0.078, 11.459, -0.083], [-0.129, -0.083, 11.535]], "sites_fractional": [["Sc", 0.528, 0.3347, 0.8824], ["Sc", 0.9809, 0.2157, 0.9687], ["O", 0.7817, 0.713, 0.5692], ["Tb", 0.7634, 0.7384, 0.2056], ["O", 0.9575, 0.3383, 0.8341], ["O", 0.2847, 0.8376, 0.6587], ["N", 0.8224, 0.6611, 0.8065], ["Tb", 0.2663, 0.0696, 0.2763], ["O", 0.6401, 0.0371, 0.5521], ["Tb", 0.2267, 0.4193, 0.3579], ["Sc", 0.9259, 0.6583, 0.4605], ["O", 0.3663, 0.1409, 0.5777], ["Tb", 0.2135, 0.6879, 0.2665], ["Tb", 0.153, 0.9326, 0.7697], ["Sc", 0.9103, 0.0712, 0.6522], ["Sc", 0.7827, 0.2997, 0.7736], ["O", 0.1672, 0.7746, 0.0606], ["O", 0.6229, 0.1314, 0.1425], ["O", 0.1202, 0.3071, 0.5963], ["N", 0.2906, 0.6058, 0.4466], ["O", 0.0397, 0.3566, 0.3603], ["Sc", 0.0725, 0.4417, 0.0486], ["Tb", 0.5147, 0.0448, 0.0075], ["O", 0.7949, 0.1835, 0.3012], ["Tb", 0.7175, 0.8649, 0.4697], ["O", 0.1281, 0.1095, 0.4043], ["N", 0.1325, 0.1023, 0.1355], ["Tb", 0.9494, 0.3802, 0.5279], ["Tb", 0.3275, 0.3523, 0.0897], ["O", 0.4742, 0.6772, 0.6941], ["O", 0.6676, 0.9066, 0.2661], ["O", 0.7017, 0.3302, 0.928], ["O", 0.0697, 0.0205, 0.6137], ["O", 0.0338, 0.0282, 0.9137], ["Sc", 0.8424, 0.9854, 0.9178], ["O", 0.8443, 0.2265, 0.5918], ["Sc", 0.4069, 0.5627, 0.8192], ["Tb", 0.5216, 0.2142, 0.2893], ["O", 0.0256, 0.7817, 0.5471], ["O", 0.5557, 0.4634, 0.7623], ["N", 0.1614, 0.3066, 0.9706], ["N", 0.3851, 0.7043, 0.9262], ["Tb", 0.511, 0.3451, 0.6075], ["Sc", 0.4675, 0.9901, 0.5323], ["O", 0.9342, 0.9958, 0.2532], ["O", 0.617, 0.6367, 0.2691], ["O", 0.8807, 0.5976, 0.1442], ["Sc", 0.4122, 0.8319, 0.7804], ["Tb", 0.5138, 0.615, 0.092], ["O", 0.4466, 0.4639, 0.9777], ["O", 0.6115, 0.2842, 0.4496], ["O", 0.8434, 0.4955, 0.3945], ["Tb", 0.0463, 0.9237, 0.1155], ["Sc", 0.4493, 0.6666, 0.5112], ["O", 0.1604, 0.8806, 0.2864], ["Sc", 0.8472, 0.6766, 0.9801], ["Tb", 0.2285, 0.113, 0.97], ["O", 0.6022, 0.3783, 0.2059], ["N", 0.3376, 0.2744, 0.2727], ["O", 0.0484, 0.6158, 0.3418], ["Sc", 0.7717, 0.0372, 0.1978], ["O", 0.557, 0.5214, 0.5215], ["N", 0.4197, 0.1998, 0.9493], ["Sc", 0.1859, 0.1509, 0.569], ["O", 0.8496, 0.1125, 0.0534], ["O", 0.492, 0.9856, 0.72], ["O", 0.8266, 0.9306, 0.7266], ["O", 0.8675, 0.85, 0.0389], ["O", 0.3769, 0.3245, 0.7446], ["Sc", 0.7422, 0.1579, 0.4675], ["Tb", 0.6749, 0.5954, 0.6875], ["Sc", 0.9583, 0.4899, 0.258], ["Tb", 0.1889, 0.3433, 0.7786], ["O", 0.0211, 0.5773, 0.9513], ["N", 0.3221, 0.9483, 0.8945], ["O", 0.5978, 0.2184, 0.7341], ["Tb", 0.9564, 0.5275, 0.7748], ["N", 0.9448, 0.3351, 0.1189], ["O", 0.2259, 0.5454, 0.7802], ["O", 0.6636, 0.9867, 0.9024], ["O", 0.6761, 0.6827, 0.0336], ["O", 0.3977, 0.975, 0.1429], ["Sc", 0.1642, 0.672, 0.9095], ["Sc", 0.6597, 0.0469, 0.7399], ["Sc", 0.4902, 0.8779, 0.2855], ["Tb", 0.0215, 0.9307, 0.4199], ["N", 0.0721, 0.7514, 0.784], ["O", 0.8651, 0.7899, 0.3646], ["O", 0.2141, 0.1429, 0.7621], ["O", 0.4507, 0.0396, 0.3624], ["N", 0.1998, 0.49, 0.176], ["O", 0.8295, 0.1334, 0.8049], ["Sc", 0.3913, 0.1372, 0.7596], ["Sc", 0.9056, 0.7774, 0.6991], ["N", 0.5124, 0.8289, 0.4582], ["O", 0.4003, 0.7443, 0.1894], ["Sc", 0.331, 0.8331, 0.0417], ["Tb", 0.1755, 0.6728, 0.6113], ["Tb", 0.0012, 0.191, 0.255], ["Tb", 0.6527, 0.4785, 0.3634], ["O", 0.8549, 0.0144, 0.4909], ["Tb", 0.7434, 0.2909, 0.106], ["O", 0.0127, 0.5514, 0.5935], ["O", 0.7988, 0.4435, 0.6717]]}, "run_times": ["r²SCAN and HSE06 on the channel's crystal in our DFT code (8 atoms): 28 s on 16 vCPUs (AMD EPYC).", "melt, quench and vibrations of the glass with PET-MAD, 6 runs (104 atoms): 1,867 to 4,102 s each on 4 vCPUs (AMD EPYC).", "r²SCAN relaxation of the glass in our DFT code, 6 runs (104 atoms): 170 to 653 s each on 16 vCPUs (AMD EPYC, Intel Xeon).", "levels of the glass in our DFT code, once with HSE06 and twice with dielectric-dependent PBE0, 6 runs (104 atoms): 413 to 1,219 s each on 16 vCPUs (Intel Xeon).", "melt and quench of the insulator on the channel with PET-MAD, 10 runs (241 atoms): 643 to 1,554 s each on 16 vCPUs (AMD EPYC, Intel Xeon).", "r²SCAN relaxation of the stack in our DFT code, 10 runs (241 atoms): 414 to 930 s each on 16 vCPUs (Intel Xeon)."]}